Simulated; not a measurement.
{"formula": "Ca2Ni4Ge3Si", "space_group": "P-4m2", "property": "orbital make-up of the electronic states", "method": {"name": "r²SCAN, with Löwdin's projections of the states", "program": "our DFT code", "known_error": "In our tests on 61 crystals, our DFT code and VASP agreed within 0.05 eV on a centre and 1 point on a share nine times in ten, but another choice of orbitals often changes a share by 10 to 60% of itself, and typically moves a centre by 0.1 eV, or by 0.3 for an early metal's d and 0.7 for a metal's p."}, "notes": ["Our DFT code projects the states on free atoms' orbitals, made orthogonal by Löwdin's method, and our own script averages over energy, so counts and shares are approximate.", "A shell's centre is the mean energy of the middle 80% of its filled states, over all its element's atoms, and its marks are the means around their 10% and 90% points. Its count includes its share of the bonds, so a formally empty shell has one too.", "Energies are from the Fermi level, and states are counted down to −12 eV, or −17 for Ge 4s, Ge 4p and Si 3p. A shell may have gaps between its marks, so its centre is a mean and needn't be a level. Weight in a distant band can pull a mark far out, and the centre too.", "Densities of states are of both spins, and are converged to about 5%, except beside narrow peaks and in dips. Those at the Fermi level are averaged over about 0.1 eV, so beside a steep edge they take in its tail.", "The rest of the states lies in shells that aren't named, such as most elements' outer s, or in no orbital, as between the atoms. Most metals' empty p shells aren't projected on, so their neighbours' counts and shares take in part of that weight.", "The empty d shell of Ca is projected on for the shares, and not for the counts.", "The d shell of Ca is wide enough to take in part of the neighbours' states, so its weight at the Fermi level can be too high."], "structure": {"cell": {"a": 4.025, "c": 9.746}, "sites": [["Ca", "2g", 0, 0.5, 0.2519], ["Ni", "1a", 0, 0, 0], ["Ni", "1b", 0.5, 0.5, 0], ["Ni", "2g", 0, 0.5, 0.6244], ["Ge", "1c", 0.5, 0.5, 0.5], ["Ge", "2g", 0, 0.5, 0.8719], ["Si", "1d", 0, 0, 0.5]], "relaxed_in": "r²SCAN", "starting_structure": "a calculated one from the Alexandria database"}, "values": {"filled_shells": {"Ni 3d": {"electrons_per_atom": 8.9, "centre_eV": -2.14, "lower_mark_eV": -3.5, "upper_mark_eV": -1.0}, "Ge 4s": {"electrons_per_atom": 1.5, "centre_eV": -9.05, "lower_mark_eV": -10.8, "upper_mark_eV": -4.3}, "Ge 4p": {"electrons_per_atom": 3.3, "centre_eV": -3.3, "lower_mark_eV": -5.8, "upper_mark_eV": -0.7}, "Si 3p": {"electrons_per_atom": 3.1, "centre_eV": -3.55, "lower_mark_eV": -7.7, "upper_mark_eV": -0.6}}, "states_at_the_fermi_level_per_eV_per_atom": 0.5, "mean_states_per_eV_per_atom_in_ranges_from_the_fermi_level": {"−1.5 to 0 eV": 0.7, "−0.3 to 0 eV": 0.63, "0 to 0.3 eV": 0.45, "0 to 1.5 eV": 0.39}, "shares_at_the_fermi_level_percent": {"Ni 3d": 44, "Ge 4p": 25, "Ca 3d": 14, "Si 3p": 6, "Ge 4s": 2, "the rest": 8}, "states_at_the_fermi_level_per_eV_per_atom_of_its_element": {"Ca 3d": 0.34, "Ni 3d": 0.55, "Ge 4s": 0.034, "Ge 4p": 0.42, "Si 3p": 0.3}}, "ground_state": {"method": "r²SCAN", "program": "our DFT code", "energy_above_hull_meV_per_atom": 33, "magnetic_order": "none"}, "notes_on_the_results": {"notes": ["Within 1.5 eV of the Fermi level the density of states, per eV and atom and averaged over about 0.1 eV, is highest (1.42) at the lower end of that range. Within 1.5 eV of the Fermi level it is lowest (0.28) at the upper end of that range."]}, "run_times": {"this_property": ["Our DFT code, r²SCAN single point with density of states, 2 runs (10 atoms, 324 k-points, 1,792-point k-mesh for the density of states): 31 to 32 s each on 16 vCPUs (AMD EPYC).", "Of these, the runs added for the analysis of the shells (methods run: r²SCAN) used 8.5 vCPU-minutes.", "Of these, the runs added for the analysis of the Fermi level (methods run: r²SCAN) used 8.3 vCPU-minutes.", "A calculation may also rest on runs that weren't added for it."]}}